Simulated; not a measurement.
{"material": "amorphous W₇₁Al₂₉", "nominal_atomic_percent": {"Al": 29.0, "W": 71.0}, "how_its_cells_were_made": "The learned potential PET-MAD-S 1.6 cooled 6 melts of about 99 atoms (starting temperature 3200 to 3500 K) at 35 to 120 K/ps, with its pressure corrected to DFT's, to 45% of their starting temperature, and then to 300 K in a few ps. VASP, in r²SCAN at one k-point, without spin, then relaxed each glass's atoms and volume at 0 K. So fast a quench leaves more disorder than a real glass has, and the composition may really crystallise or unmix.", "cell": "Number 4 of 5. One cell's values scatter about the glass's.", "atoms_in_the_cell": {"Al": 30, "W": 73}, "structure": {"method": "A learned potential's quench, relaxed in r²SCAN by VASP.", "cubic_cell_side_angstrom": 11.78, "positions_angstrom": {"Al": [[7.5, 11.68, 0.59], [6.74, 9.08, 5.39], [7.55, 9.67, 8.15], [5.24, 1.62, 4.69], [4.15, 5.62, 7.3], [9.14, 11.74, 7.05], [7.82, 1.73, 4.33], [3.68, 2.89, 7.37], [0.52, 6.65, 4.04], [4.47, 3.01, 2.53], [1.67, 11.42, 5.04], [11.26, 2.32, 0.96], [0.78, 10.75, 9.61], [0.82, 1.82, 6.35], [9.11, 7.64, 8.27], [3.38, 6.48, 4.57], [8.49, 6.84, 5.7], [5.56, 8.69, 10.07], [5.32, 10.06, 0.84], [5.56, 1.27, 8.27], [2.9, 9.54, 1.62], [8.76, 7.35, 1.17], [10.53, 3.29, 9.88], [11.48, 4.08, 4.6], [11.36, 7.23, 1.52], [3.17, 9.81, 9.82], [0.96, 5.57, 8.42], [3.42, 7.51, 11.53], [5.25, 6.19, 10.13], [0.95, 3.95, 11.17]], "W": [[10.85, 1.08, 8.62], [3.14, 4.78, 9.69], [7.97, 4.35, 10.34], [5.77, 3.92, 8.89], [7.77, 6.91, 10.49], [8.93, 2.21, 11.63], [6.73, 0.13, 6.26], [4.45, 4.1, 5.02], [11.7, 11.0, 7.05], [0.94, 6.58, 10.98], [2.79, 11.55, 11.63], [9.53, 3.22, 2.72], [3.0, 4.79, 0.73], [0.17, 8.24, 8.5], [8.92, 4.1, 5.45], [5.28, 11.43, 10.35], [2.2, 2.27, 1.26], [10.88, 3.76, 7.28], [1.83, 4.49, 6.13], [0.91, 9.04, 11.7], [6.5, 3.17, 6.43], [4.88, 5.67, 2.59], [8.01, 0.1, 9.58], [10.94, 6.35, 6.48], [2.95, 7.42, 8.96], [10.16, 1.69, 5.31], [9.64, 9.22, 6.33], [2.29, 4.4, 3.43], [0.56, 9.31, 2.82], [3.65, 2.23, 10.34], [6.53, 1.98, 10.67], [0.58, 11.59, 1.43], [10.98, 11.08, 4.2], [5.3, 3.93, 0.01], [2.63, 8.98, 4.38], [6.28, 7.33, 7.86], [10.11, 5.04, 0.18], [2.71, 2.02, 4.49], [10.0, 10.12, 9.04], [7.28, 6.96, 3.29], [0.84, 1.35, 10.75], [3.28, 0.04, 2.89], [9.66, 5.73, 3.24], [4.99, 8.38, 3.36], [10.28, 8.11, 10.91], [4.89, 1.0, 0.92], [7.5, 4.95, 1.15], [10.42, 5.82, 9.4], [5.98, 6.24, 5.44], [10.29, 11.58, 11.35], [0.23, 8.93, 5.5], [2.29, 9.88, 7.25], [4.3, 10.94, 5.35], [8.25, 5.1, 7.85], [8.4, 2.35, 8.18], [7.04, 2.21, 1.83], [7.93, 9.4, 11.2], [0.4, 1.76, 3.4], [6.9, 4.17, 3.65], [4.32, 8.23, 6.27], [8.53, 10.88, 4.5], [5.08, 10.31, 7.84], [2.3, 7.01, 2.06], [1.36, 2.93, 8.71], [7.47, 9.46, 2.31], [10.06, 9.77, 1.46], [6.25, 11.53, 3.15], [9.54, 0.63, 2.3], [1.85, 7.18, 6.55], [9.72, 8.33, 3.73], [5.99, 7.39, 0.8], [2.78, 0.43, 8.57], [0.25, 4.7, 1.92]]}}, "density": {"method": "The volume that VASP's r²SCAN gave after the learned potential's quench.", "known_error": "Against 31 measured amorphous metals it was 3% high on average, and its root-mean-square error in a change was 9%.", "g_per_cm3": 14.5}, "resistivity": {"method": "Calculated by the Kubo–Greenwood formula, in r²SCAN without spin, by our plane-wave PAW DFT code, at 500 eV on a shifted 3×3×3 mesh. The formula's delta function is broadened to a half-width of 0.1 eV at 1/e of its height. The conductivity is averaged over the axes. The structure is VASP's relaxed one, with no thermal motion, so the temperature enters only by the Fermi function. Spin–orbit coupling, localisation beyond the cell, and a real sample's impurities, voids and surfaces are left out.", "known_error": "It narrowly missed our bar on 93 measured amorphous metals with under 40% of Mn, Fe and Co. It was about 10% low on average, and the root-mean-square error of the logarithm was 26% (32% among films), against 53% for one constant. By a split made afterwards, the 71 that are based on transition metals give 21% against 28%, with 83% of clearly different pairs in the right order, where our bar is 85%. All ten that measure over 300 µΩ cm came out at 0.4 to 0.7 of that. Only one of the 93 held nitrogen, and none was a boride or phosphide of an early transition metal.", "cautions": ["Some of these results are doubtful; see the notes after them."], "at_300_k_microohm_cm": 182.0, "at_other_broadenings_microohm_cm": {"0.05 eV": 175.0, "0.2 eV": 178.0, "0.4 eV": 166.0}, "notes_on_the_results": {"cautions": ["In this cell, Bragg reflections are stronger than in most of our glasses, and such partial order can lower the resistivity.", "Among the checked alloys that were calculated at 100 to 200 µΩ cm, one constant did as well as this method (22%), so a small difference from another such alloy may not be real."]}}, "density_of_states": {"method": "Our sums over the same levels, in r²SCAN without spin, by our plane-wave PAW DFT code, each broadened by exp(−x²/s²) with s = 0.15 eV, and counting both spins.", "known_error": "It wasn't checked against measurements. A measured Sommerfeld coefficient is larger than the bare one, by the electrons' coupling to vibrations and spins.", "at_the_fermi_level_per_ev_and_atom": 0.52}, "run_times": ["r²SCAN ground state and Kubo–Greenwood sums in our DFT code (103 atoms): 250 s on 16 vCPUs (AMD EPYC)."]}